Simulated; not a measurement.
{"formula": "Ti4C2SeS", "space_group": "P-6m2", "property": "relaxed structure and formation energy", "method": {"name": "r²SCAN", "program": "dft", "known_error": "On compounds other than oxides and halides in our tests, it missed measured formation enthalpies by 0.06 eV per atom and volumes by 1.6% on average. Its competing phases and elements may have used any of our builds. Put on one zero, their energies agreed within 0.13 meV per atom in nine of ten, but about one magnetic run in fifty ended in another state."}, "notes": ["A learned potential took the relaxation's first steps, and DFT finished it. No distortion of lower symmetry was looked for, except any that an order of spins or orbitals brings, so the crystal may be unstable against one.", "The hull is built from a list of measured and predicted phases of these elements, in the same method. Most of those were relaxed by a learned potential and then loosely by DFT, which in a few left the potential's cell as it was.", "In our tests the cohesive energies of 22 transition metals missed by 0.4 eV per atom on average, and a compound carries its elements' errors in proportion.", "The states at the Fermi level are averaged over about 0.1 eV.", "A label such as Ti1 counts that element's sites, in the structure's order.", "Our list of phases has no other structure of this formula, so none was compared."], "structure": {"cell": {"a": 3.233, "c": 11.431}, "sites": [["Ti", "2g", 0, 0, 0.3522], ["Ti", "2h", "1/3", "2/3", 0.1601], ["C", "2i", "2/3", "1/3", 0.2556], ["Se", "1a", 0, 0, 0], ["S", "1d", "1/3", "2/3", 0.5]], "relaxed_in": "r²SCAN", "before_relaxation": {"source": "a calculated one from the Open Quantum Materials Database", "space_group": "P-6m2", "cell": {"a": 3.233, "c": 11.466}, "sites": [["Ti", "2g", 0, 0, 0.3528], ["Ti", "2h", "1/3", "2/3", 0.1602], ["C", "2i", "2/3", "1/3", 0.2558], ["Se", "1a", 0, 0, 0], ["S", "1d", "1/3", "2/3", 0.5]]}}, "values": {"formation_energy_eV_per_atom": -1.321, "energy_above_hull_meV_per_atom": 3, "cohesive_energy_eV_per_atom": 6.25, "band_gap_eV": 0.0, "states_at_fermi_level_per_eV_per_atom": 0.25, "unenhanced_sommerfeld_coefficient_mJ_per_K2_per_mol_of_atoms": 0.59, "density_g_per_cm3": 5.24, "volume_Å3_per_atom": 12.94, "magnetic_order": "none", "dimensions_of_bonding": 3, "is_polar": false, "nearest_neighbours_Å": {"Ti–C": 2.16, "Ti–S": 2.52, "Ti–Se": 2.61}, "neighbours": {"Ti1": "3 C at 2.17 Å, 3 S at 2.52 Å and 10 Ti (3 at 2.88, 6 at 3.23 and 1 at 3.38 Å) [TiC₃S₃ octahedron, angles 80 to 96°]", "Ti2": "3 C at 2.16 Å, 3 Se at 2.61 Å and 9 Ti (3 at 2.88 and 6 at 3.23 Å) [TiC₃Se₃ octahedron, angles 76 to 97°]", "C": "6 Ti (3 at 2.16 and 3 at 2.17 Å)", "Se": "6 Ti at 2.61 Å", "S": "6 Ti at 2.52 Å"}, "lowest_mixture_of_other_formulas": [{"formula": "Ti2CS", "space_group": "P6_3/mmc", "share_of_atoms": 0.5, "formation_energy_eV_per_atom": -1.427, "structure_is_from": "the Materials Project"}, {"formula": "Ti2CSe", "space_group": "P6_3/mmc", "share_of_atoms": 0.5, "formation_energy_eV_per_atom": -1.22, "structure_is_by_analogy": true}], "energy_above_that_mixture_meV_per_atom": 3}, "notes_on_the_results": {"notes": ["Through its 3 C and 3 S, Ti1 shares a face with 1 Ti, edges with 9 Ti, and corners with 9 Ti (Ti–C/S–Ti 136 to 180°). Through its 3 C and 3 Se, Ti2 shares a face with 1 Ti, edges with 9 Ti, and corners with 9 Ti (Ti–C/Se–Ti 138 to 180°).", "The formation energy is relative to ω-Ti (lower in r²SCAN than its usual form), graphite, trigonal Se and orthorhombic S₈.", "No lower state came from starting with parallel spins.", "Its electrons could fill whole bands, but these overlap the next by at least 0.81 eV."]}, "run_times": {"relaxation_and_ground_state": ["The learned potential PET-MAD, first guess at the structure, which DFT may not use (8 atoms): 10 s on 4 vCPUs (AMD EPYC).", "r²SCAN single point, 5 runs (8 atoms): from 5 s (363 k-points, light settings) to 11 s (363 k-points, spin-polarised, light settings) on 4 vCPUs (AMD EPYC), summing to 42 s.", "r²SCAN relaxation (8 atoms, 576 k-points, 6 steps): 26 s on 4 vCPUs (AMD EPYC).", "r²SCAN single point with band energies (8 atoms, 576 k-points, bands at 184 k-points): 17 s on 4 vCPUs (AMD EPYC).", "Together these used 6.3 vCPU-minutes."]}}